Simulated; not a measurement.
{"film": "TaN", "face": "ε-TaN(10-11)", "precursor": "TaH3Cp2", "co_reactants": ["(CH3)3CNH2"], "abbreviations": {"CpH": "cyclopentadiene, C5H6", "Cp": "cyclopentadienyl, C5H5"}, "about": "A calculated cycle of thermal atomic layer deposition (ALD), in growth on one face of the film itself, so it says nothing of nucleation on another material. Its values are calculated, and use a measurement only where they say so. The precursor and the process may never have been tried, and volatility wasn't calculated. * marks an adsorbed species, (g) a gas and (s) a solid. Formulas show which atoms are joined, and no multiple bonds.", "caveat": "In rev-vdW-DF2's tests of this slab with Cl, CO and an adatom, a finer k-mesh than the energies' moved an energy of adsorption by up to 0.02 eV (0.7%), a wider cell (where the site was the same) by 0.006 eV (0.3%), and more held layers by 0.03 eV (1.1%), where the percentages are of those energies' mean size. Vibrations are taken on a rigid slab, so by the reduced mass the stretch of a bond to one of its N, other than H's, can be a quarter or more too low. The film is taken to be this form of the crystal, though it may grow in another, or be amorphous.", "series": ["Thermal ALD on ε-TaN(10-11) with (CH3)3CNH2, in which the metal's precursor changes", "Thermal ALD on ε-TaN(10-11) from TaH3Cp2, in which the co-reactant changes", "Thermal ALD from TaH3Cp2 and (CH3)3CNH2, in which the film or its face changes"], "conditions": "TaH3Cp2 at 10 Pa for 2 s, then (CH3)3CNH2 at 100 Pa for 10 s, each followed by 5 s in vacuum.", "method": {"slab": "The slab was cut from the crystal at rev-vdW-DF2's lattice (a = 5.210, c = 2.913 Å), and is 9.2 Å thick, with its lowest 58% of atoms held and N outermost. In rev-vdW-DF2 it had the lowest surface energy of 12 endings with the film's own formula, of 4 low-index faces that aren't polar, each in its smallest cell.", "dft": "Plane-wave PAW DFT in our DFT code. Each adsorbed fragment and each step was calculated alone on a slab about 11 to 14 Å wide. Learned potentials proposed poses and paths, and rev-vdW-DF2 gave the structures and the adsorbates' harmonic vibrations. r²SCAN+rVV10, optB88-vdW and RPBE are single points on those. optB88-vdW is close kin to rev-vdW-DF2, so their agreement shows little. RPBE has no dispersion, and can leave a molecule unbound on those structures, which acts as a false barrier to its landing, so its kinetics means little for bulky precursors.", "network": "The steps were listed by rule: the loss of each ligand, the scissions of small fragments, chosen transfers of H and of ligands, and the ways to volatile products. A step outside that list may be faster. A metal complex or silane that any of our cycles doses is taken only in the pose in which it lands, even where a step makes it on the face. Some have a form that is lower by 0.2 to about 2 eV, so such a step can be far too slow. A larger ligand breaks down only by the one or two routes that a rough search with the learned potential PET-MAD found easiest, and takes H in one order. That choice matters: for one Ru precursor, adding other cycles' carbon fragments cut the growth 7 to 600 times, and the precursor's own deposition thousands of times. On a nitride the metal can also take one NH3, or a fragment of it, which may have fewer H as ligands leave. It keeps that while its other ligands leave in one assumed order. The metal and its N then join a nitride as at a kink, bare or with one adsorbed O, or in the further run with one halogen, and nitrides can grow in every run. No N bridges two adsorbed metal atoms, and the slab's own N can be bonded to, but leaves only by way of the solid. An amine or a hydrazine gives the metal N only by breaking on the face. For crowding, species with only N, H and the metal count as a co-reactant's, whichever reactant brought their N.", "rates": "Harmonic transition-state theory, on the adsorbates' own modes less a saddle's lowest, with those under 50 cm⁻¹ raised to that, and ideal gases with their full entropy. There's no tunnelling, and equivalent paths count once. Diffusion and a molecule's landing in its adsorbed state are assumed to have no barrier. An atom joins or leaves a solid, with no barrier, as a bare adatom. On a flat face a lone one usually lies well above the solid, so the last ligand may leave more easily at a real step or island. A metal atom can also do so with one of the face's O, as at a kink, and in a further run with one halogen. Either can give etching, which may or may not be real. Where DFT's layers of a compound film's own elements, or of Al or Zn, gather into islands, atoms also pass straight between those and the solids, which can speed etching as well as growth, though a step's values are a lone adatom's. Other atoms first have to leave theirs.", "simulation": "Our own mean-field rate equations, with 15 sites a nm² and nothing fitted to measurements, ran from the clean face for up to 100 cycles. Residues can go on building up for thousands, so even a growth that isn't marked as still changing may later fall, or stop. By-products never return, one with a metal, Si or B but no C or H leaves no faster than its vapour pressure in that functional allows (where it isn't also a reactant, and the calculated solids and 100 Pa of O2 can make it up; RPBE's is often many powers of ten above the others', and can give false etching), and the face keeps its structure. In a cycle, residues stay on top and block the face, and a solid that their chemical potentials favour is only noted. The precursor was also run by itself, on the steps that all its cycles on this face share, and once more with its metal's carbides, nitrides, oxides and phosphides free to grow and one atomic layer of the film within reach. Any carbon of its own can also become graphite, with no barrier, in a third such run, and in no other. In those three its own O, and its N except on a nitride, are crowded as its other fragments are. No other solid has a surface of its own, so the model can miss the growth of an oxide that ends a real window. The cycles ended sooner only where they repeated exactly, or were very slow to integrate. Any others are marked as still changing if their deposit varied by over 5% plus 0.005 atoms a nm² in the last 30, unless they swing. A swing's mean can depend on the time steps. The metal and each calculated compound of the film's two elements can grow, with no barrier to nucleation or to mixing, though a bare metal atom reaches a compound only through its pure solid, and one atomic layer of the earlier film can react in each cycle, or in the whole of a reactant's run by itself. Many windows rest on that depth. Bare foreign adatoms that are under 1e-20 a site name no solid, unless the face also holds islands of them, or bare carbon chains.", "crowding": "A fragment's binding weakens as in DFT's layers of it, or of one with the same two or more atoms other than H, and steeply beyond the densest, which a small cell can make too sharp for a large ligand. Any other, and NH3, is raised by the layer's spreading pressure times its van der Waals footprint, and if it's volatile by at most its binding. Any attraction in DFT's layers is left out, unless single atoms gather into islands. A gas with a calculated vapour pressure counts as volatile above 1e-4 Pa, a sharp switch that can itself start or stop the growth. Only this cycle's own layers lend their curves, so another cycle on this face may crowd the same fragment differently. A molecule that may lie on top of the layer takes almost no room, so one that evaporates slowly can pile up past a layer. A metal complex's saddle is raised as its reactants are, and any other by the mean of its two sides. There are no hydrogen bonds between unlike species, so NH3 and H2O are hindered too much. In 5678 of our rev-vdW-DF2 calculations of a fragment or a saddle in a layer of another, made after this rule was chosen, the mean rise was 0.52 eV, and 0.80 eV by this rule, whose mean error was 0.50 eV (77% of the rises' mean size). 40% of those layers were of O, CO, Cl or F, and 75% on pure metals. A full layer can jam, since a step's products need their whole size in it, which can give a false lack of growth. Growth can be very sensitive to those sizes: making one residue 7% smaller cut one cycle's a hundredfold, and giving fragments that differ only in H their own sizes, in place of one, moved some onsets by over 200 K, in several functionals alike. The model also assumes that H crowds only H, that bare metal atoms crowd only each other, that a co-reactant's own O, N, halogen, Si, B, Al or Zn species crowd only each other (but for O beside a halide or oxide precursor), and that all the rest crowd each other. In DFT's layers those groups do crowd each other. The assumption stands in for a real layer's defects and for reactions on top of it, so the groups' amounts can add up to more than a real face holds. One further run has a single group. Where a layer was calculated in two cells, and its lone fragment binds more strongly in the wider one than in the narrower, that gain is left out, as is any smaller repulsion."}, "checks_against_measurements": ["This model missed our pass mark against published processes (70% of each outcome right, and temperatures within 50 K, better than guessing their median and 75% in order). So did an earlier version, whose cases guided its changes. It ran at its own doses, on flat faces, and is fitted to no case, but wasn't built blind to any. Growth counted, self-limited or not, at any temperature that the paper tried, unless one foreign solid stayed favoured. The figures are rev-vdW-DF2's. Its new cases are too few for a pass. Of 6 processes that grew the metal, it grew it in 3, but all of those are just old cases with one more dose. In 6 that grew an oxide or a nitride, it grew no metal, but nothing else either. For 7 precursors, its temperatures of decomposition were a mean 219 K from the published ones (42% of the absolute temperature; +162 K with its sign), or 120 K (23%; +40 K) if their carbon can become graphite, against 85 K for guessing their median. Many of the published ones are only upper bounds, and one is disputed. On the old cases, which are no test of the changes, it grew the metal in 19 of the 24 that did (RPBE in 4, and rev-vdW-DF2 in 2 if every adsorbate crowds every other), and wrongly in 3 of the 11 that didn't. It was off by 78 K (16%; +58 K) in 18 lowest reported temperatures of growth, against 47 K for guessing, and by 267 K (50%; +255 K) in 8 of decomposition, or 126 K (24%; +37 K) with graphite, against 86 K. Temperatures outside 50 to 650 °C count as those ends, and without graphite 9 of the 15 precursors didn't decompose below 650 °C. Most of the processes that grew the metal burn the ligands of Ru, Rh or Ir, and none confirms the model's growth from a chloride, or of a silicide or an aluminide.", "The model also missed our pass mark on published processes for Co, Cu, Ni, Pt, W and four nitrides, with no silicide or aluminide among them. They were listed beforehand, but the model was then changed after runs on closely related cycles, and a few weren't calculated. In rev-vdW-DF2 it grew the metal in 13 of 15 that did (7 if every adsorbate crowds every other, and 4 in RPBE), though two of those were only a Cu precursor's own decomposition. The count stayed at 13 until more of nitrogen's steps were added, which made it 14, but that came after these results had been seen, so the gain is no test. It grew the metal in just 2 of 12 more that had been set aside as poorer tests. It grew a conducting nitride in 2 of 10 that did, and only from 450 °C. Of 28 that gave an oxide, another nitride or nothing, it wrongly grew the conductor in 11 (4 with that crowding), and nothing in 14. With O₂ or O₃ as the only co-reactant, all 12 processes of Co, Cu, Ni and W really gave oxides, but it gave the metal in 7. It was off by a mean 122 K (23% of the absolute temperature; +89 K with its sign) in 11 lowest reported temperatures of growth, most of all on the nitrides, against 79 K for guessing their median. In 11 temperatures of decomposition, many only bounds and none on Cu or Ni, it was off by 264 K (51%; +264 K), or 135 K (26%; +84 K) with graphite, against 66 K. Those figures count as 650 °C the 2 that didn't grow below that, and the 7 that didn't decompose (1 with graphite).", "Against the tabulated enthalpies of 26 whole reactions of 12 precursors (halides, carbonyls and RuO₄), for each molecule of precursor, the mean absolute error was 1.57 eV (47% of the mean size) in rev-vdW-DF2, 1.59 (47%) in r²SCAN+rVV10, 1.94 (57%) in optB88-vdW and 1.76 (52%) in RPBE. Every one was too far uphill in every method, so the methods' spread doesn't show this error. VASP repeated three of them in all but RPBE, and was a further 0.05 to 0.36 eV uphill (2% to 13% of the error). In rev-vdW-DF2, 93 differences between them of over 0.3 eV (5.1 on average) were 15% off, and 95% had the right sign. So rev-vdW-DF2 missed our pass mark (0.5 eV and 15%). For 3 that burn two precursors' ligands, the mean absolute error was 5.53 eV (8.9% of the mean size) in rev-vdW-DF2, 4.46 (7.1%) in r²SCAN+rVV10, 5.67 (9.1%) in optB88-vdW and 4.88 (7.8%) in RPBE. So rev-vdW-DF2 missed our pass mark (the same).", "Against 15 barriers of small molecules on Ru, Rh, Ir and NiAl, derived from measurements (three are those of functionals that match molecular beams, one of them RPBE), the mean absolute error was 0.41 eV (46% of the mean size) in rev-vdW-DF2, 0.50 (55%) in r²SCAN+rVV10, 0.35 (39%) in optB88-vdW and 0.16 (18%) in RPBE. On average rev-vdW-DF2 put the 7 from the gas 0.56 eV (77%) too low, the 5 splittings on the surface 0.29 eV (31%) too low and the 3 recombinations 0.28 eV (22%) too high. In rev-vdW-DF2, 29 differences between them of over 0.2 eV (0.87 on average) were 58% off, and 86% had the right sign. So rev-vdW-DF2 missed our pass mark (0.2 eV and 25%, with differences under 50% off and 85% right in sign). RPBE met it. Trends between faces are barely tested. No measured case had a halogen, a precursor or a large ligand, or was on Mo or a silicide.", "Against 9 binding energies of H, O and small molecules on Ru, Rh and Ir, derived from measurements, the mean absolute error was 0.33 eV (29% of the mean size) in rev-vdW-DF2, 0.49 (43%) in r²SCAN+rVV10, 0.33 (29%) in optB88-vdW and 0.29 (25%) in RPBE. In rev-vdW-DF2, all of them were too strong. RPBE's error is mostly that of NH₃ and two alkanes, which it binds too weakly or not at all. In rev-vdW-DF2, 7 differences between them of over 0.2 eV (0.61 on average) were 25% off, and 100% had the right sign. So rev-vdW-DF2 missed our pass mark (0.2 eV and 25%, with differences under 50% off and 85% right in sign). Trends between faces are barely tested. No measured case had a halogen, a precursor or a large ligand, or was on Mo or a compound."], "this_network": {"fragments": 115, "steps": {"with a saddle": 189, "with no saddle on their lowest proposed path": 4, "with an estimated top": 11, "dropped, since a fragment of theirs falls apart by itself": 1, "left out for want of a value": 1}, "layers": 14, "left_out": ["TaH2(NH2)Cp2* + H* → TaH(NH2)Cp2* + H2*"]}, "how_steps_are_given": "Each functional's list is the reaction energy and the barrier (electronic, in eV), and log10 of the rate constant per second at 200, 300 and 400 °C. All are for the bare face, and count from reactants that lie apart, so crowding changes them. A rate is the constant times each reactant's coverage, and a landing's is for one site at its dose's pressure. The bonds and the prefactor are rev-vdW-DF2's, and the prefactor goes with the electronic barrier at 300 °C. The lists of fastest steps rank only scissions, chosen transfers and desorption, and not additions or most other reverse steps, which may be faster.", "cycle": {"simulation": "rev-vdW-DF2's at 400 °C", "outcome": "no growth of TaN, with solid TaC favoured", "route": "A closed route for one unit of film, which doesn't run at any useful rate. It's pieced together from the commonest steps in any of that simulation's cycles, with a preference for taking up a co-reactant and for ordinary by-products.", "net": {"reaction": "TaH3Cp2(g) + (CH3)3CNH2(g) → TaN(s) + CpH(g) + CH3CH(CH3)CH3(g) + CH2CCH2(g) + C2H4(g)", "electronic energy, and free energy at 200, 300 and 400 °C with each gas at 1 bar, in eV": {"rev-vdW-DF2": [-0.32, -1.96, -2.3, -2.63], "r²SCAN+rVV10": [-0.19, -1.83, -2.17, -2.5], "optB88-vdW": [-0.49, -2.14, -2.48, -2.81], "RPBE": [-0.67, -2.32, -2.66, -2.98]}, "agreement": "The functionals agree on the sign at 300 °C, where they differ by up to 0.49 eV, or 20% of its mean size."}, "doses": [{"dose": "TaH3Cp2", "sum": "TaN(s) + TaH3Cp2(g) + H* → Ta2N(s) + CpH(g) + CH2CCH2(g) + C2H4(g)", "steps": [{"step": "TaH3Cp2(g) → TaH3Cp2*", "rev-vdW-DF2": [-3.49, 0.0, 3.7, 3.6, 3.6], "r²SCAN+rVV10": [-3.88, 0.0, 3.7, 3.6, 3.6], "optB88-vdW": [-3.59, 0.0, 3.7, 3.6, 3.6], "RPBE": [-1.39, 0.0, 3.7, 3.6, 3.6]}, {"step": "TaH3Cp2* → TaH2Cp2* + H*, with no saddle by assumption", "note": "Many starts of TaH3Cp2* fell apart as they relaxed on the learned potential PET-MAD, so the simulation lets it split and rejoin with no saddle, beside any path that has one. DFT didn't test that.", "reaction_energy_eV": {"rev-vdW-DF2": -1.28, "r²SCAN+rVV10": -1.4, "optB88-vdW": -1.2, "RPBE": -0.86}}, {"step": "TaH2Cp2* → TaH2(Cp)* + (Cp)*", "rev-vdW-DF2": [-1.3, 0.44, 8.8, 9.6, 10.2], "r²SCAN+rVV10": [-1.34, 0.57, 7.4, 8.5, 9.3], "optB88-vdW": [-1.29, 0.33, 10.0, 10.6, 11.1], "RPBE": [-1.53, 0.07, 12.8, 12.9, 13.0], "bonds_at_the_saddle": "Ta–C 3.27 Å", "log10_prefactor": 13.5}, {"step": "TaH2(Cp)* → TaH(Cp)* + H*", "rev-vdW-DF2": [-0.02, 0.66, 7.4, 8.4, 9.2], "r²SCAN+rVV10": [-0.01, 0.72, 6.8, 7.9, 8.8], "optB88-vdW": [-0.02, 0.69, 7.0, 8.2, 9.0], "RPBE": [0.01, 0.71, 6.8, 8.0, 8.8], "bonds_at_the_saddle": "Ta–H 2.63 Å", "log10_prefactor": 14.2}, {"step": "TaH(Cp)* → Ta(Cp)* + H*", "rev-vdW-DF2": [-0.08, 0.56, 8.0, 8.9, 9.6], "r²SCAN+rVV10": [-0.06, 0.6, 7.5, 8.5, 9.2], "optB88-vdW": [-0.04, 0.57, 7.8, 8.8, 9.5], "RPBE": [0.07, 0.56, 7.9, 8.9, 9.6], "bonds_at_the_saddle": "Ta–H 2.63 Å", "log10_prefactor": 13.8}, {"step": "Ta(Cp)* → Ta(cyclo[CCHCHCHCH])* + H*", "rev-vdW-DF2": [-0.44, 0.62, 7.0, 8.0, 8.7], "r²SCAN+rVV10": [-0.5, 0.66, 6.6, 7.7, 8.4], "optB88-vdW": [-0.4, 0.68, 6.4, 7.5, 8.3], "RPBE": [-0.2, 0.75, 5.7, 6.9, 7.7], "bonds_at_the_saddle": "C–H 1.51 Å", "log10_prefactor": 13.5}, {"step": "Ta(cyclo[CCHCHCHCH])* → Ta* + cyclo[CCHCHCHCH]*", "rev-vdW-DF2": [0.98, 2.51, -12.8, -8.2, -4.9], "r²SCAN+rVV10": [1.06, 2.64, -14.2, -9.4, -5.9], "optB88-vdW": [0.93, 2.4, -11.6, -7.2, -4.1], "RPBE": [1.26, 2.61, -13.9, -9.1, -5.7], "bonds_at_the_saddle": "Ta–C 3.62 Å", "log10_prefactor": 13.9}, {"step": "cyclo[CCHCHCHCH]* → cyclo[CCHCCHCH]* + H*", "rev-vdW-DF2": [0.22, 1.66, -2.9, -0.2, 1.7], "r²SCAN+rVV10": [0.23, 1.83, -4.7, -1.6, 0.5], "optB88-vdW": [0.24, 1.8, -4.3, -1.4, 0.8], "RPBE": [0.44, 1.89, -5.4, -2.2, 0.0], "bonds_at_the_saddle": "C–H 1.76 Å", "log10_prefactor": 14.4}, {"step": "(Cp)* + H* → CpH*", "rev-vdW-DF2": [0.63, 1.95, -7.3, -3.6, -1.1], "r²SCAN+rVV10": [0.66, 2.04, -8.3, -4.5, -1.8], "optB88-vdW": [0.62, 1.92, -7.0, -3.4, -0.9], "RPBE": [0.47, 1.82, -5.9, -2.5, -0.1], "bonds_at_the_saddle": "C–H 1.52 Å", "log10_prefactor": 13.5}, {"step": "CpH* → CpH(g)", "rev-vdW-DF2": [2.67, 2.67, -9.7, -4.8, -1.3], "r²SCAN+rVV10": [3.07, 3.07, -13.9, -8.2, -4.3], "optB88-vdW": [2.64, 2.64, -9.3, -4.4, -1.1], "RPBE": [1.21, 1.21, 5.9, 8.1, 9.6], "log10_prefactor": 18.7}, {"step": "cyclo[CCHCCHCH]* → CHCCHCHC*", "rev-vdW-DF2": [-0.22, 1.17, 1.7, 3.8, 5.3], "r²SCAN+rVV10": [-0.28, 1.26, 0.8, 3.0, 4.6], "optB88-vdW": [-0.3, 1.1, 2.4, 4.4, 5.8], "RPBE": [-0.4, 1.12, 2.2, 4.2, 5.6], "bonds_at_the_saddle": "C–C 2.26 Å", "log10_prefactor": 14.1}, {"step": "CHCCHCHC* → CHCCH* + CHC*", "rev-vdW-DF2": [-0.33, 1.01, 3.8, 5.6, 6.8], "r²SCAN+rVV10": [-0.35, 1.05, 3.4, 5.3, 6.6], "optB88-vdW": [-0.23, 1.03, 3.6, 5.4, 6.7], "RPBE": [-0.15, 1.11, 2.8, 4.8, 6.2], "bonds_at_the_saddle": "C–C 1.98 Å", "log10_prefactor": 14.5}, {"step": "CHCCH* + H* → CH2CCH*", "rev-vdW-DF2": [-0.19, 1.51, -1.5, 1.2, 3.2], "r²SCAN+rVV10": [-0.3, 1.49, -1.2, 1.5, 3.3], "optB88-vdW": [-0.27, 1.47, -1.0, 1.7, 3.5], "RPBE": [-0.26, 1.47, -1.0, 1.7, 3.5], "bonds_at_the_saddle": "C–H 1.61 Å", "log10_prefactor": 14.6}, {"step": "CH2CCH* + H* → CH2CCH2*", "rev-vdW-DF2": [0.77, 1.23, 0.2, 2.5, 4.1], "r²SCAN+rVV10": [0.81, 1.28, -0.3, 2.0, 3.7], "optB88-vdW": [0.8, 1.23, 0.2, 2.5, 4.1], "RPBE": [0.74, 1.2, 0.5, 2.8, 4.3], "bonds_at_the_saddle": "C–H 1.64 Å", "log10_prefactor": 13.3}, {"step": "CH2CCH2* → CH2CCH2(g)", "rev-vdW-DF2": [3.44, 3.44, -18.1, -11.8, -7.4], "r²SCAN+rVV10": [3.84, 3.84, -22.4, -15.3, -10.4], "optB88-vdW": [3.39, 3.39, -17.6, -11.4, -7.0], "RPBE": [2.33, 2.33, -6.2, -2.0, 1.0], "log10_prefactor": 18.5}, {"step": "CHC* + H* → CH2C*", "rev-vdW-DF2": [0.48, 1.1, 1.6, 3.6, 5.1], "r²SCAN+rVV10": [0.58, 1.14, 1.1, 3.2, 4.7], "optB88-vdW": [0.41, 1.08, 1.7, 3.7, 5.2], "RPBE": [0.18, 1.08, 1.7, 3.8, 5.2], "bonds_at_the_saddle": "C–H 1.67 Å", "log10_prefactor": 13.3}, {"step": "CH2C* + H* → CH2CH*", "rev-vdW-DF2": [0.39, 1.35, -0.5, 2.0, 3.7], "r²SCAN+rVV10": [0.27, 1.4, -1.1, 1.5, 3.3], "optB88-vdW": [0.46, 1.36, -0.6, 1.9, 3.6], "RPBE": [0.59, 1.42, -1.3, 1.3, 3.1], "bonds_at_the_saddle": "C–H 1.82 Å", "log10_prefactor": 13.8}, {"step": "CH2CH* + H* → C2H4*", "rev-vdW-DF2": [0.45, 1.19, 0.3, 2.6, 4.2], "r²SCAN+rVV10": [0.49, 1.31, -1.0, 1.6, 3.3], "optB88-vdW": [0.39, 1.14, 0.9, 3.1, 4.7], "RPBE": [0.17, 0.92, 3.2, 5.0, 6.3], "bonds_at_the_saddle": "C–H 1.40 Å", "log10_prefactor": 13.1}, {"step": "C2H4* → C2H4(g)", "rev-vdW-DF2": [2.06, 2.06, -4.9, -1.1, 1.5], "r²SCAN+rVV10": [2.36, 2.36, -8.1, -3.8, -0.8], "optB88-vdW": [2.05, 2.05, -4.8, -1.1, 1.5], "RPBE": [1.3, 1.3, 3.2, 5.5, 7.1], "log10_prefactor": 17.0}, {"step": "Ta* → Ta(s)", "reaction_energy_eV": {"rev-vdW-DF2": -1.59, "r²SCAN+rVV10": -1.78, "optB88-vdW": -1.56, "RPBE": -1.72}}, {"step": "2 TaN(s) → Ta2N(s) + N*", "times": "1/2", "reaction_energy_eV": {"rev-vdW-DF2": 0.68, "r²SCAN+rVV10": 0.75, "optB88-vdW": 0.69, "RPBE": 0.36}}, {"step": "2 Ta(s) + N* → Ta2N(s)", "times": "1/2", "reaction_energy_eV": {"rev-vdW-DF2": -1.49, "r²SCAN+rVV10": -1.56, "optB88-vdW": -1.39, "RPBE": -1.14}}]}, {"dose": "(CH3)3CNH2", "sum": "Ta2N(s) + (CH3)3CNH2(g) → 2 TaN(s) + CH3CH(CH3)CH3(g) + H*", "steps": [{"step": "(CH3)3CNH2(g) → (CH3)3CNH2*", "rev-vdW-DF2": [-1.96, 0.0, 5.0, 4.9, 4.9], "r²SCAN+rVV10": [-2.16, 0.0, 5.0, 4.9, 4.9], "optB88-vdW": [-2.07, 0.0, 5.0, 4.9, 4.9], "RPBE": [-1.05, 0.0, 5.0, 4.9, 4.9]}, {"step": "(CH3)3CNH2* → CH3C(CH3)CH3* + NH2*", "note": "In DFT further bonds parted beyond its top.", "rev-vdW-DF2": [-0.98, 1.18, 2.8, 4.8, 6.1], "r²SCAN+rVV10": [-1.14, 1.28, 1.7, 3.8, 5.3], "optB88-vdW": [-1.01, 1.13, 3.4, 5.2, 6.5], "RPBE": [-0.53, 1.23, 2.4, 4.4, 5.8], "bonds_at_the_saddle": "C–N 2.50 Å", "log10_prefactor": 15.1}, {"step": "NH2* → NH* + H*", "rev-vdW-DF2": [-0.64, 1.0, 4.3, 5.8, 6.9], "r²SCAN+rVV10": [-0.66, 1.03, 3.9, 5.5, 6.7], "optB88-vdW": [-0.66, 1.06, 3.6, 5.3, 6.5], "RPBE": [-0.55, 1.1, 3.2, 4.9, 6.2], "bonds_at_the_saddle": "N–H 1.44 Å", "log10_prefactor": 14.6}, {"step": "NH* → H* + N*", "rev-vdW-DF2": [-0.04, 1.58, -2.6, 0.1, 2.0], "r²SCAN+rVV10": [-0.03, 1.64, -3.1, -0.3, 1.6], "optB88-vdW": [-0.07, 1.62, -3.0, -0.2, 1.8], "RPBE": [-0.02, 1.62, -2.9, -0.2, 1.8], "bonds_at_the_saddle": "N–H 1.46 Å", "log10_prefactor": 14.1}, {"step": "CH3C(CH3)CH3* + H* → CH3CH(CH3)CH3*", "rev-vdW-DF2": [0.55, 1.07, 2.2, 4.2, 5.6], "r²SCAN+rVV10": [0.65, 1.18, 1.0, 3.2, 4.8], "optB88-vdW": [0.53, 1.1, 1.8, 3.9, 5.3], "RPBE": [0.01, 0.93, 3.6, 5.4, 6.6], "bonds_at_the_saddle": "C–H 1.51 Å", "log10_prefactor": 13.6}, {"step": "CH3CH(CH3)CH3* → CH3CH(CH3)CH3(g)", "rev-vdW-DF2": [0.69, 0.69, 9.2, 10.3, 11.1], "r²SCAN+rVV10": [0.82, 0.82, 7.8, 9.1, 10.1], "optB88-vdW": [0.77, 0.77, 8.3, 9.6, 10.5], "RPBE": [-0.03, 0.0, 13.0, 13.1, 13.1], "log10_prefactor": 16.4}, {"step": "Ta2N(s) + N* → 2 TaN(s)", "reaction_energy_eV": {"rev-vdW-DF2": -0.68, "r²SCAN+rVV10": -0.75, "optB88-vdW": -0.69, "RPBE": -0.36}}]}]}, "competing_reactions": {"fastest_steps_of_each_reactant_and_ligand": {"TaH3Cp2*": [{"step": "TaH3Cp2* → TaH2Cp2* + H*, with no saddle by assumption", "values": "as above"}, {"step": "TaH3Cp2* → TaH2Cp2* + H*", "note": "Its top isn't a converged saddle, but is held where a learned potential's was.", "rev-vdW-DF2": [-1.28, 0.35, 9.8, 10.2, 10.5], "r²SCAN+rVV10": [-1.4, 0.32, 10.1, 10.5, 10.8], "optB88-vdW": [-1.2, 0.4, 9.1, 9.7, 10.1], "RPBE": [-0.86, 0.48, 8.3, 9.0, 9.5], "log10_prefactor": 13.2}, {"step": "TaH3Cp2* → TaH3(Cp)* + (Cp)*", "rev-vdW-DF2": [-2.09, 8.4, 9.3, 10.0], "r²SCAN+rVV10": [-2.21, 0.58, 8.0, 9.0, 9.7], "optB88-vdW": [-1.98, 0.52, 8.7, 9.5, 10.1], "RPBE": [-1.85, 0.49, 9.0, 9.8, 10.4], "bonds_at_the_saddle": "Ta–C 3.19 Å", "log10_prefactor": 14.1}, {"step": "TaH3Cp2* → TaH3Cp2(g)", "rev-vdW-DF2": [3.49, 3.49, -19.0, -12.5, -8.0], "r²SCAN+rVV10": [3.88, 3.88, -23.1, -15.9, -10.8], "optB88-vdW": [3.59, 3.59, -20.0, -13.3, -8.7], "RPBE": [1.39, 1.39, 3.3, 5.9, 7.8], "log10_prefactor": 18.2}], "(CH3)3CNH2*": [{"step": "(CH3)3CNH2* → (CH3)3CNH* + H*", "rev-vdW-DF2": [-1.09, 0.82, 6.1, 7.3, 8.2], "r²SCAN+rVV10": [-1.16, 0.86, 5.7, 7.0, 7.9], "optB88-vdW": [-1.12, 0.85, 5.7, 7.0, 7.9], "RPBE": [-0.76, 0.87, 5.5, 6.8, 7.8], "bonds_at_the_saddle": "N–H 1.35 Å", "log10_prefactor": 14.5}, {"step": "(CH3)3CNH2* → CH3C(CH3)CH3* + NH2*", "values": "as above"}, {"step": "(CH3)3CNH2* → (CH3)3CNH2(g)", "rev-vdW-DF2": [1.96, 1.96, -2.6, 0.8, 3.2], "r²SCAN+rVV10": [2.16, 2.16, -4.7, -0.9, 1.7], "optB88-vdW": [2.07, 2.07, -3.8, -0.1, 2.4], "RPBE": [1.05, 1.05, 7.1, 8.8, 10.0], "log10_prefactor": 18.0}], "(Cp)*": [{"step": "(Cp)* → cyclo[CCHCHCHCH]* + H*", "rev-vdW-DF2": [-0.78, 0.79, 6.0, 7.3, 8.2], "r²SCAN+rVV10": [-0.8, 0.83, 5.5, 6.9, 7.9], "optB88-vdW": [-0.82, 0.78, 6.1, 7.3, 8.2], "RPBE": [-0.88, 0.81, 5.7, 7.1, 8.0], "bonds_at_the_saddle": "C–H 1.72 Å", "log10_prefactor": 14.2}]}, "the_precursor_alone": {"about": "One dose and purge of the precursor on the clean face at 400 °C, in rev-vdW-DF2's simulation.", "gases_given_off_less_taken_up_per_nm2": {"H2(g)": 7.2, "TaH3Cp2(g)": -1.9, "C2H2(g)": 0.3}, "left_on_each_nm2": {"CHCC*": 1.9, "Ta(cyclo[CCHCHCHCH])*": 1.9, "C2*": 1.6}, "doubt": "For its gases to leave at 400 °C, the model's crowding has to weaken their binding: C2H2's by at least 1.2 eV. On a real face they may stay, or react in another way.", "one_of_its_routes": "TaH3Cp2(g) → Ta(cyclo[CCHCHCHCH])* + CHCC* + 4 H2(g) + C2*", "steps": [{"step": "TaH3Cp2(g) → TaH3Cp2*", "values": "as above"}, {"step": "TaH3Cp2* → TaH2Cp2* + H*, with no saddle by assumption", "values": "as above"}, {"step": "TaH2Cp2* → TaHCp2* + H*", "rev-vdW-DF2": [-0.66, 0.25, 11.6, 11.9, 12.2], "r²SCAN+rVV10": [-0.67, 0.28, 11.3, 11.6, 11.9], "optB88-vdW": [-0.63, 0.28, 11.3, 11.7, 11.9], "RPBE": [-0.59, 0.24, 11.7, 12.0, 12.2], "bonds_at_the_saddle": "Ta–H 2.47 Å", "log10_prefactor": 14.1}, {"step": "TaHCp2* → TaCp2* + H*", "rev-vdW-DF2": [-0.6, 0.48, 8.8, 9.6, 10.2], "r²SCAN+rVV10": [-0.52, 0.51, 8.4, 9.3, 9.9], "optB88-vdW": [-0.51, 0.5, 8.5, 9.4, 10.0], "RPBE": [-0.61, 0.5, 8.5, 9.4, 10.0], "bonds_at_the_saddle": "Ta–H 2.59 Å", "log10_prefactor": 13.8}, {"step": "TaCp2* → Ta(cyclo[CCHCHCHCH])(Cp)* + H*", "rev-vdW-DF2": [-1.16, 0.57, 9.7, 10.5, 11.1], "r²SCAN+rVV10": [-1.25, 0.53, 10.1, 10.8, 11.3], "optB88-vdW": [-1.2, 0.55, 9.9, 10.7, 11.2], "RPBE": [-1.03, 0.65, 8.8, 9.7, 10.4], "bonds_at_the_saddle": "C–H 1.30 Å", "log10_prefactor": 15.5}, {"step": "Ta(cyclo[CCHCHCHCH])(Cp)* → Ta(Cp)* + cyclo[CCHCHCHCH]*", "rev-vdW-DF2": [0.24, 1.69, -4.4, -1.2, 1.1], "r²SCAN+rVV10": [0.24, 1.82, -5.8, -2.4, 0.1], "optB88-vdW": [0.18, 1.57, -3.1, -0.2, 1.9], "RPBE": [-0.1, 1.31, -0.4, 2.1, 3.8], "bonds_at_the_saddle": "Ta–C 2.79 Å", "log10_prefactor": 13.6}, {"step": "Ta(Cp)* → Ta(cyclo[CCHCHCHCH])* + H*", "values": "as above"}, {"step": "cyclo[CCHCHCHCH]* → cyclo[CCHCCHCH]* + H*", "values": "as above"}, {"step": "cyclo[CCHCCHCH]* → CHCCHCHC*", "values": "as above"}, {"step": "CHCCHCHC* → CHCCH* + CHC*", "values": "as above"}, {"step": "CHCCH* → CHCC* + H*", "rev-vdW-DF2": [-0.18, 0.91, 5.7, 7.2, 8.2], "r²SCAN+rVV10": [-0.25, 0.87, 6.1, 7.5, 8.5], "optB88-vdW": [-0.32, 0.8, 6.9, 8.1, 9.0], "RPBE": [-0.21, 0.87, 6.1, 7.5, 8.5], "bonds_at_the_saddle": "C–H 1.63 Å", "log10_prefactor": 15.2}, {"step": "CHC* → C2* + H*", "rev-vdW-DF2": [-0.42, 0.94, 4.3, 5.9, 7.0], "r²SCAN+rVV10": [-0.46, 0.95, 4.2, 5.8, 6.9], "optB88-vdW": [-0.46, 0.91, 4.6, 6.1, 7.2], "RPBE": [-0.35, 0.98, 3.8, 5.5, 6.7], "bonds_at_the_saddle": "C–H 1.67 Å", "log10_prefactor": 14.1}, {"step": "2 H* → H2(g)", "times": "4", "note": "No minimum was found for H2*, whose pieces stand for it.", "rev-vdW-DF2": [1.92, 1.92, -4.5, -1.0, 1.4], "r²SCAN+rVV10": [2.09, 2.09, -6.3, -2.5, 0.2], "optB88-vdW": [1.9, 1.9, -4.3, -0.9, 1.6], "RPBE": [1.61, 1.61, -1.2, 1.7, 3.8], "log10_prefactor": 15.9}]}, "by_thermodynamics": {"about": "Each reactant's most favourable overall reaction by itself or with the film, whatever its rate, among the calculated solids and this network's gases, by rev-vdW-DF2's free energy at 300 °C.", "TaH3Cp2": {"reaction": "TaH3Cp2(g) → TaC(s) + 23/4 C(s) + 13/4 CH4(g)", "electronic energy, and free energy at 200, 300 and 400 °C with each gas at 1 bar, in eV": {"rev-vdW-DF2": [-5.56, -6.83, -7.1, -7.36], "r²SCAN+rVV10": [-5.74, -7.01, -7.28, -7.54], "optB88-vdW": [-5.63, -6.89, -7.16, -7.42], "RPBE": [-4.81, -6.08, -6.35, -6.61]}, "agreement": "The functionals agree on the sign at 300 °C, where they differ by up to 0.93 eV, or 13% of its mean size."}, "(CH3)3CNH2": {"reaction": "5 TaN(s) + (CH3)3CNH2(g) → Ta5N6(s) + 5/4 C(s) + 11/4 CH4(g)", "electronic energy, and free energy at 200, 300 and 400 °C with each gas at 1 bar, in eV": {"rev-vdW-DF2": [-1.38, -2.75, -2.98, -3.21], "r²SCAN+rVV10": [-1.36, -2.74, -2.97, -3.19], "optB88-vdW": [-1.55, -2.92, -3.15, -3.38], "RPBE": [-1.31, -2.68, -2.91, -3.14]}, "agreement": "The functionals agree on the sign at 300 °C, where they differ by up to 0.24 eV, or 8% of its mean size."}}, "decomposition_in_the_gas": {"method": "Single points in Gaussian bases in our DFT code, on PBE0-D3(BJ) structures, for the single steps that a search with the learned potential OrbMol-v2 found likeliest. Saddles have transition-state theory's rates, and bonds that break without one a ceiling, from rejoining at every collision. The rates are for 10 Pa of the vapour in 100 Pa of N2, and are forward ones alone, so less is lost where the products rejoin. Surfaces, chains and routes of several steps aren't counted, and can be far faster. Against 5 measured rates of silanes' and aluminium alkyls' eliminations at high pressure, the rates were off by a mean factor of 18.1 in ωB97M-V, 19.8 in PBE0-D3(BJ) and 86.0 in r²SCAN-D4. As free-energy barriers, in ωB97M-V, 8 differences between them of over 0.2 eV (0.68 on average) were 29% off, and 100% had the right sign. So ωB97M-V missed our pass mark (tenfold, with differences under 50% off and 85% right in sign). No transition metal's rate was checked, nor the slowing at low pressure. These rates aren't in the simulation.", "TaH3Cp2": {"fastest_at_400_°C": "TaH3Cp2 → TaHCp2 + H2", "doubts": ["Some of these results are doubtful; see the notes after them."], "log10 of a ceiling on the calculated channels' forward rate per second at 200, 300 and 400 °C": {"ωB97M-V": [4.0, 5.8, 6.4], "PBE0-D3(BJ)": [3.6, 5.7, 6.4], "r²SCAN-D4": [3.8, 5.7, 6.4], "ωB97M(2)": [2.4, 5.0, 6.2], "CCSD(T)": [3.4, 5.6, 6.4]}, "notes_on_the_results": {"doubts": ["The fastest channel, TaH3Cp2 → TaHCp2 + H2, needs a change of spin, so its real rate may be lower by many powers of ten."]}}, "(CH3)3CNH2": {"fastest_at_400_°C": "(CH3)3CNH2 → CH3C(CH3)NH2 + CH3", "log10 of a ceiling on the calculated channels' forward rate per second at 200, 300 and 400 °C": {"ωB97M-V": [-17.9, -11.6, -7.0], "PBE0-D3(BJ)": [-16.1, -9.9, -5.6], "r²SCAN-D4": [-13.8, -7.9, -3.9], "ωB97M(2)": [-18.6, -12.3, -7.6], "CCSD(T)": [-18.3, -11.8, -7.1]}}}}, "simulated_growth": {"about": "Simulated every 25 °C. Growth is the metal's atoms a nm² in the last cycle, and counts from 0.15. It's unlimited, as in chemical vapour deposition, if it's over 30 or if a dose of the precursor by itself still deposits over a quarter as much after 200 to 1,900 s of it, on the shared steps, which lack any traps or routes that this cycle's add. That deposit may then still be changing, by tenfold or more. What one reactant deposits otherwise is named at about that share, and etching is a net loss of the metal. Such rates assume an endless supply of gas. Self-limited growth needn't be saturated, since the cycle may clear the residues that stop a reactant by itself. A window is where growth is self-limited, the metal's share of the deposit is within 9 at.% of the film's, the precursor doesn't go on depositing with its residues, and no foreign solid is named. One is named only if it's favoured at the end of every dose (in unlimited growth, of the precursor's), among the elements and the incomplete set of compounds, nearly all binary, that were calculated. The face also has to hold over one atom a nm² of each of its foreign elements, even if only in whole ligands, so a solid may be favoured within a window too. Of several, the one that gains most for each of its atoms is named, though another may be more stable. All four functionals put every checked deposition from a halide, a carbonyl or RuO4 too far uphill, by about half of its enthalpy's mean size, so a lack of growth, or etching, may be false even where they agree.", "doubt": "On a nitride the model has only some of the states through which a real cycle may run, and the metal has to lose its halogens and organic ligands before it joins the film. That can decide the outcome, so a lack of growth may be false. As the precursor lands, a ligand already lets go of much of its hold on the metal, so its binding includes that, and its first barriers aren't those of the whole molecule. Whether a search finds such a form is partly chance, and can make similar precursors' binding differ by over 2 eV. The precursor's carbon has no sink in the model's main runs, so any that stays shuts the face, and limits the growth by assumption. A lack of deposition by the precursor alone, or a window's upper end, is therefore no sign that it's stable. In the other limit, if its carbon can also become graphite with no barrier, which may be too easy, the precursor alone first goes on depositing at 650 °C in rev-vdW-DF2. Only bare C atoms and chains become graphite, so any other fragments can jam the face, and delay that by over 100 K.", "rev-vdW-DF2": {"outcomes": {"50 to 200 °C": "no growth of TaN", "225 to 250 °C": "no growth of TaN, with solid C favoured", "275 to 475 °C": "no growth of TaN, with solid TaC favoured", "500 to 650 °C": "no growth of TaN, with solid C favoured"}, "°C": [100, 150, 200, 250, 300, 350, 400], "Ta in a cycle": [0, 0, 0, 0, 0, 0, 0], "N in a cycle": [0, 0, 0, 0, 0, 0, 0], "Ta from the precursor alone, with no sink for its carbon": [0, 0, 0, 0, 0, 0, 0], "Ta from the precursor alone, if its residues can form solids, and its carbon graphite, with no barrier": [0, 0, 0, 0, 0, 0, 0], "C left in broken ligands by its first dose": [9.4, 9.5, 9.6, 9.8, 12, 18, 18], "at_400_°C_where_the_cycles_give_no_growth": {"left_on_each_nm2": {"CHCC*": 1.9, "Ta(cyclo[CCHCHCHCH])*": 1.8, "C2*": 1.6}, "most_limiting_step": "Ta(cyclo[CCHCHCHCH])* → Ta* + cyclo[CCHCHCHCH]*, in the dose and purge of (CH3)3CNH2. Its barrier on the bare face is 2.51 eV. Made ten times faster both ways, it raises the growth a few cycles later from 0.00051 to 0.005, the most of 8 tried that pile up no residue. Over the last 20 of 200 more cycles the mean growth is 0.003 with that haste, and 0.00049 without. It makes a bare adatom, which real growth may not need."}}, "r²SCAN+rVV10": {"outcomes": {"50 to 225 °C": "no growth of TaN", "250 °C": "no growth of TaN, with solid TaC favoured", "275 °C": "no growth of TaN, with solid C favoured", "300 to 575 °C": "no growth of TaN, with solid TaC favoured", "600 to 650 °C": "no growth of TaN, with solid C favoured"}, "°C": [100, 150, 200, 250, 300, 350, 400], "Ta in a cycle": [0, 0, 0, 0, 0, 0, 0], "N in a cycle": [0, 0, 0, 0, 0, 0, 0], "Ta from the precursor alone, with no sink for its carbon": [0, 0, 0, 0, 0, 0, 0], "Ta from the precursor alone, if its residues can form solids, and its carbon graphite, with no barrier": [0, 0, 0, 0, 0, 0, 0], "C left in broken ligands by its first dose": [9.4, 9.4, 9.5, 9.5, 9.8, 13, 18], "at_400_°C_where_the_cycles_give_no_growth": {"left_on_each_nm2": {"CHCC*": 1.9, "Ta(cyclo[CCHCHCHCH])*": 1.9, "C2*": 1.4}, "most_limiting_step": "The face is still slowly filling with C, of which the doses remove less than they bring."}}, "optB88-vdW": {"outcomes": {"50 to 200 °C": "no growth of TaN", "225 °C": "no growth of TaN, with solid TaC favoured", "250 °C": "no growth of TaN, with solid C favoured", "275 to 375 °C": "no growth of TaN, with solid TaC favoured", "400 to 650 °C": "no growth of TaN, with solid C favoured"}, "°C": [100, 150, 200, 250, 300, 350, 400], "Ta in a cycle": [0, 0, 0, 0, 0, 0, 0], "N in a cycle": [0, 0, 0, 0, 0, 0, 0], "Ta from the precursor alone, with no sink for its carbon": [0, 0, 0, 0, 0, 0, 0], "Ta from the precursor alone, if its residues can form solids, and its carbon graphite, with no barrier": [0, 0, 0, 0, 0, 0, 0], "C left in broken ligands by its first dose": [9.4, 10, 10, 12, 17, 19, 19], "at_400_°C_where_the_cycles_give_no_growth": {"left_on_each_nm2": {"CHCC*": 2.3, "C2*": 2.1, "Ta(cyclo[CCHCHCHCH])*": 1.6}, "most_limiting_step": "None was confirmed. Making Ta(cyclo[CCHCHCHCH])* → Ta* + cyclo[CCHCHCHCH]* ten times faster both ways raises the growth a few cycles later from 0.0029 to 0.026, the most of 6 tried that pile up no residue, but that gain fades. Over the last 20 of 200 more cycles the mean growth is 0.00093 with that haste, and 0.0021 without. No other step was followed so long."}}, "RPBE": {"outcomes": {"50 to 75 °C": "no growth of TaN", "100 to 125 °C": "no growth of TaN, with solid C favoured", "150 °C": "no growth of TaN, with solid TaC favoured", "175 to 300 °C": "no growth of TaN, with solid C favoured", "325 to 350 °C": "no growth of TaN, with solid TaC favoured", "375 to 400 °C": "no growth of TaN, with solid C favoured", "425 to 500 °C": "no growth of TaN, with solid TaC favoured", "525 to 650 °C": "no growth of TaN, with solid C favoured"}, "°C": [100, 150, 200, 250, 300, 350, 400], "Ta in a cycle": [0, 0, 0, 0, 0, 0, 0], "N in a cycle": [0, 0, 0, 0, 0, 0, 0], "Ta from the precursor alone, with no sink for its carbon": [0, 0, 0, 0, 0, 0, 0], "Ta from the precursor alone, if its residues can form solids, and its carbon graphite, with no barrier": [0, 0, 0, 0, 0, 0, 0], "still_changing_in_the_last_cycle": "600 °C", "where_the_film_loses_almost_only_N,_which_can't_last": "575 °C", "C left in broken ligands by its first dose": [8.9, 9.3, 9.4, 9.6, 11, 12, 16], "at_400_°C_where_the_cycles_give_no_growth": {"left_on_each_nm2": {"CHCC*": 1.8, "C2*": 1.8, "Ta(cyclo[CCHCHCHCH])*": 1.8, "N*": 0.45}, "most_limiting_step": "Ta(cyclo[CCHCHCHCH])* → Ta* + cyclo[CCHCHCHCH]*, in the dose and purge of (CH3)3CNH2. Its barrier on the bare face is 2.61 eV. Made ten times faster both ways, it raises the growth a few cycles later from 8.2e-05 to 0.00081, the most of 5 tried that pile up no residue. Over the last 20 of 200 more cycles the mean growth is 0.00075 with that haste, and 8.1e-05 without. It makes a bare adatom, which real growth may not need."}}, "rev-vdW-DF2, if every adsorbate crowds every other": {"50 to 200 °C": "no growth of TaN", "225 to 650 °C": "no growth of TaN, with solid C favoured"}}, "one_simulated_cycle": {"about": "Cycle 100 of rev-vdW-DF2's simulation at 400 °C, on each nm². Only the largest amounts are given.", "doses": [{"dose": "TaH3Cp2", "gases_given_off_less_taken_up": {}, "left_after_its_purge": {"CHCC*": 1.9, "Ta(cyclo[CCHCHCHCH])*": 1.8, "C2*": 1.6}, "change_in_solids": {}}, {"dose": "(CH3)3CNH2", "gases_given_off_less_taken_up": {}, "left_after_its_purge": {"CHCC*": 1.9, "Ta(cyclo[CCHCHCHCH])*": 1.8, "C2*": 1.6}, "change_in_solids": {}}]}, "simulated_window_up_to_400_°C": {"rev-vdW-DF2": "none", "r²SCAN+rVV10": "none", "optB88-vdW": "none", "RPBE": "none", "agreement": "No functional has one.", "rev-vdW-DF2, if every adsorbate crowds every other": "none", "rev-vdW-DF2, if the steps whose tops weren't found have no barrier": "none"}}